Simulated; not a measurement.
{"formula": "K3Cu2PdF9", "space_group": "P4/mmm", "property": "altermagnetism and spin splitting", "method": {"name": "r²SCAN+U (U = 3 eV on Cu)", "program": "dft", "known_error": "Its classing of a given order agreed with a second analysis for all 137 antiferromagnets in our tests, so it is as sure as the calculated order and structure."}, "notes": ["In the calculated order, spins are opposed in all of the Cu–Cu pairs at 3.81 Å and in all of the Cu–Pd pairs at 4.05 Å. The real crystal's pattern can be another.", "The remaining notes are on the crystal's structure and ground state.", "r²SCAN+U can choose the wrong magnetic order, or give one to a crystal that really has none.", "Where Cu is beyond divalent, the gap and the moments can be false: r²SCAN with a U gave both to LaCuO₃, whose films are paramagnetic metals (Wang et al., arXiv:2504.07369, 2025)."], "caution": "The crystal's structure or ground state is in some doubt; see the notes after the results.", "structure": {"cell": {"a": 4.187, "c": 11.904}, "sites": [["K", "1a", 0, 0, 0], ["K", "2g", 0, 0, 0.3192], ["Cu", "2h", 0.5, 0.5, 0.1601], ["Pd", "1d", 0.5, 0.5, 0.5], ["F", "1c", 0.5, 0.5, 0], ["F", "2e", 0, 0.5, 0.5], ["F", "2h", 0.5, 0.5, 0.3187], ["F", "4i", 0, 0.5, 0.1611]], "relaxed_in": "r²SCAN+U (U = 3 eV on Cu)", "starting_structure": "a calculated one, made by putting other elements into a structure from the Materials Project or the Crystallography Open Database and relaxing it with the learned potential PET-OMat"}, "values": {"is_altermagnet": false, "largest_spin_moment_within_a_sphere_μB": 1.21}, "ground_state": {"method": "r²SCAN+U", "program": "dft", "energy_above_hull_meV_per_atom": 21, "magnetic_order": "antiferromagnetic"}, "notes_on_the_results": {"notes": ["It isn't an altermagnet, since a translation takes one spin's atoms to the other's, which makes the two spins' bands the same at every k-point. None of the orders that were searched is one.", "The remaining notes are on the crystal's structure and ground state.", "The crystal has moments on Pd, which has no U, and in our tests on such compounds the gap in r²SCAN+U was typically a third of HSE06's."]}}